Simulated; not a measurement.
{"formula": "Pd3B", "space_group": "P6_322", "property": "surface energy and work function", "of": {"face": "(0 0 0 1)", "terminations": ["3 Pd, with B at 1.21 Å beneath it as cut", "B, with 3 Pd at 1.21 Å beneath it as cut"]}, "method": {"name": "r²SCAN on a slab", "program": "dft", "known_error": "In our r²SCAN tests, work functions were 0.2 eV too low on average and up to 0.7 (37 faces of 16 crystals), and five elements' mean surface energies within 21% of measurement; compounds' are untested."}, "notes": ["The surface stress is rough: in our test on one face of a metal, it went from 0.8 to 1.9 N/m with the mesh and the thickness.", "The cut breaks 40.9 Pd–Pd (2.91 to 3.00 Å) and 13.6 Pd–B (2.09 Å) bonds per nm², for the two new faces together.", "The slab's two sides differ, so its energy and stress are their means, and any pair of numbers is in the order of the terminations.", "The slab is bare and stoichiometric. A learned potential (PET-OMat) chose its cut and starting positions, from which r²SCAN relaxed it, with its middle held. A reconstruction may have been missed, and no other thickness was tried."], "caution": "Some of these results are doubtful; see the notes after them.", "values": {"mean_surface_energy_J_per_m2": 1.51, "work_function_eV": [4.76, 4.88], "mean_tensile_surface_stress_averaged_over_directions_N_per_m": 1.3, "outer_atoms_move_out_from_slab_middle_A": [{"Pd": -0.08}, {"B": -2.21}]}, "structure": {"cell": {"a": 5.043, "c": 4.821}, "sites": [["Pd", "6g", 0.3221, 0, 0], ["B", "2c", "1/3", "2/3", 0.25]], "relaxed_in": "r²SCAN", "starting_structure": "a calculated one from the Alexandria database", "slab": {"atoms": 24, "thickness_A": 14.5, "surface_cell": {"a": 5.04, "b": 5.04, "gamma": 120.0}}}, "ground_state": {"method": "r²SCAN", "program": "dft", "energy_above_hull_meV_per_atom": 14, "magnetic_order": "none"}, "notes_on_the_results": {"notes": ["Relaxing forms new Pd–B bonds of 2.17 Å in place of severed ones.", "It moves B atoms by up to 2.2 Å, so the values are of a face that has rearranged, and may no longer end as it was cut.", "Another cut of this face gives 1.47 J/m².", "The remaining notes are on the crystal's structure and ground state.", "The crystal lies 14 meV per atom above another structure of this formula, a measured one (COD 1511295) in space group Pnma."]}, "run_times": {"this_property": ["The learned potential PET-OMat, first guess at the structure, which DFT may not use (8 atoms): 12 s on 4 vCPUs (AMD EPYC).", "The learned potential PET-OMat, screening and relaxations of candidate slabs, 4 runs (at most 112 atoms): from 39 s (1 face) to 4.5 min (12 faces) on 16 vCPUs, summing to 7.0 min.", "r²SCAN relaxation in a fixed cell, 6 runs (cell with vacuum): from 37 s (24 atoms, 64 k-points, 4 steps) to 99 s (64 atoms, 24 k-points, 5 steps) on 16 vCPUs, summing to 7.2 min.", "r²SCAN single point, 9 runs: from 19 s (24 atoms, 121 k-points, cell with vacuum) to 2.7 min (64 atoms, 55 k-points, cell with vacuum) on 16 vCPUs, summing to 12 min.", "r²SCAN single point, 3 runs (8 atoms): from 21 s (1,694 k-points) to 2.3 min (1,848 k-points) on 4 vCPUs (Intel Xeon), summing to 4.1 min.", "Together these used 7.3 vCPU-hours.", "These runs were for 6 cuts of its faces together."]}}